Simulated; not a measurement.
{"formula": "Li3DySb2", "space_group": "P-3m1", "property": "point defect", "of": {"defect": "Dy on Li's site", "site": ["Li", "1a", 0, 0, 0]}, "method": {"name": "HSE06 supercell at one k-point, with the atoms held where r²SCAN left them after a search in PBEsol, and corrected for its size, with the 4f electrons of Dy held in the core, as many as Dy³⁺ has", "program": "VASP 6.6.1, with our DFT code for the band gap and the permittivities, and pydefect 0.10.1 for the correction", "known_error": "This sort of defect wasn't checked systematically, but donors' levels deeper than 0.1 eV were 0.3 eV from measured ones on average, and anion vacancies' 0.5 eV; any level at which the 4f shell of Dy gains or loses an electron is missing, and so is any charge that needs one; those tests had no host whose gap r²SCAN closes."}, "notes": ["Charges from +2 to 0 were calculated, in a supercell of 54 atoms whose images lie 10.6 Å apart. There, at one mean-value k-point, away from Γ, VASP relaxed eleven defect structures with PBEsol, and then, with r²SCAN, the best at each charge that the defect held. A relaxation stops, often at its first step in the second functional, once it is predicted to gain under 4 meV more in the first or 8 meV in the second, and that gain is counted. One that runs out of steps may have up to 50 meV left. The size correction (after Kumagai and Oba) uses a static permittivity of 24 to 28 by axis, from our DFT code's perturbation theory with r²SCAN. That functional gives this crystal next to no gap, so the permittivity is a rough one, from a coarse k-mesh that avoids the points of high symmetry. Of two sites it is on the one that is lowest at a charge of +2, by 0.76 eV in PBEsol. Its other charges were started only there, and on another site its levels may differ.", "Only the nearest neighbours are listed, so longer bonds may be left out.", "The remaining notes are on the crystal's structure and ground state.", "Dy is calculated as trivalent, with its 4f electrons held in the core, so their moment and levels are left out. Its PAW file is pslibrary's, regenerated with an added f projector that was set by agreement with VASP.", "The ground state's values with spin–orbit coupling are our DFT code's without it, plus the changes that VASP finds in r²SCAN, since our DFT code can't add it with our PAW files that hold 4f electrons in the core."], "caution": "Some of these results are doubtful; see the notes after them.", "values": {"host_band_gap_eV": 0.12, "further_charges_may_be_stable": true}, "structure": {"cell": {"a": 4.527, "c": 7.172}, "sites": [["Li", "1a", 0, 0, 0], ["Li", "2d", "1/3", "2/3", 0.1475], ["Dy", "1b", 0, 0, 0.5], ["Sb", "2d", "1/3", "2/3", 0.7479]], "relaxed_in": "r²SCAN", "starting_structure": "a calculated one from the Materials Project"}, "ground_state": {"method": "r²SCAN", "program": "our DFT code", "energy_above_hull_meV_per_atom": 0, "magnetic_order_without_4f_moments": "none"}, "notes_on_the_results": {"notes": ["VASP then ran HSE06 on two of the defect's structures and on the perfect cell, with the atoms held. Those are the states that were stable in r²SCAN or might become so, and the hybrid hasn't tested any other charge. The valence-band top is the perfect cell's highest level, moved by r²SCAN's step from its k-point to the true top, and the gap of 0.1 eV is HSE06's by our DFT code. Spin–orbit coupling is left out, and may narrow that gap by up to a few tenths of an eV. The 4f electrons of Dy are held in the core, so any band edge, level or trapping that they would bring is left out.", "A carrier that is widely spread in r²SCAN isn't shown to be localised in the hybrid. In so small a cell its exchange with itself and the size correction then make its level too deep, so that isn't settled.", "As the Fermi level rises through the gap, the defect's charge goes from +2 to +1, then 0. (+2/+1) isn't settled, and came out 0.03 eV above the valence-band top and 0.09 eV below the conduction-band bottom. (+1/0) isn't settled: at a charge of 0, a further electron may well be held like the one before it, but this method can't show by how much. It isn't known whether the defect can turn negative.", "Counting from the valence-band top, the study from r²SCAN's energies, in the same gap, has (+2/+1) shallow, about 0.026 eV from the conduction-band bottom by a hydrogen-like model; (+1/0) shallow, under 0.01 eV from the conduction-band bottom by a hydrogen-like model.", "At a charge of +2, it has 6 Li at 2.99 Å, 6 Sb at 3.16 Å and 2 Dy at 3.68 Å, where Li had 6 Li at 2.82 Å, 6 Sb at 3.18 Å and 2 Dy at 3.59 Å. At a charge of +1, with one unpaired electron and 41% of the atoms' spin on three Dy, it has 6 Li at 2.99 Å, 6 Sb at 3.15 Å and 2 Dy at 3.65 Å, where Li had 6 Li at 2.82 Å, 6 Sb at 3.18 Å and 2 Dy at 3.59 Å.", "That near the valence-band top, and at so high a charge, (+2/+1) may not lie in the gap at all, given the error of the correction for the cell's size.", "In r²SCAN the crystal's bands meet or nearly do, so its step to the valence-band top is rough.", "The remaining notes are on the crystal's structure and ground state.", "The ground state's bands, in r²SCAN, touch or overlap only slightly, and that functional can close a real gap."]}, "run_times": {"this_property": ["Our DFT code, r²SCAN single point, 2 runs (6 atoms): 6 s (100 k-points) and 8 s (384 k-points) on 4 vCPUs (AMD EPYC).", "Our DFT code, HSE06 single point with band energies (6 atoms, 144 k-points, bands at 1 k-point): 38 s on 16 vCPUs (AMD EPYC).", "Our DFT code, r²SCAN single point with band energies (6 atoms, 196 k-points, bands at 4 k-points): 7 s on 4 vCPUs (AMD EPYC).", "Our DFT code, r²SCAN DFPT permittivity and Born charges with their ground state (6 atoms, 75 k-points): 1.8 min on 4 vCPUs (AMD EPYC).", "Our DFT code, r²SCAN DFPT Γ-point phonons with their ground state (6 atoms, 75 k-points): 4.2 min on 4 vCPUs (AMD EPYC).", "pydefect, finite-size charge corrections, 10 runs: 2 to 3 s each on 4 vCPUs, summing to 24 s.", "Its runs, timed or not, include those on the perfect crystal, and the semilocal search for the defect's structures."]}}